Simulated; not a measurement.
{"formula": "CuAg2In4", "space_group": "C2/m", "property": "relaxed structure and formation energy", "method": {"name": "r²SCAN", "program": "dft", "known_error": "On alloys and other crystals with few anions or none in our tests, it missed measured formation enthalpies by 0.05 eV per atom and volumes by 1.5% on average. Its competing phases and elements may have used any of our builds. Put on one zero, their energies agreed within 0.13 meV per atom in nine of ten, but about one magnetic run in fifty ended in another state."}, "notes": ["A learned potential took the relaxation's first steps, and DFT finished it. No distortion of lower symmetry was looked for, except any that an order of spins or orbitals brings, so the crystal may be unstable against one.", "The hull is built from a list of measured and predicted phases of these elements, in the same method. Most of those were relaxed by a learned potential and then loosely by DFT, which in a few left the potential's cell as it was.", "In our tests the cohesive energies of 22 transition metals missed by 0.4 eV per atom on average, and a compound carries its elements' errors in proportion.", "The states at the Fermi level are averaged over about 0.1 eV.", "A label such as In1 counts that element's sites, in the structure's order.", "The formation energy is relative to fcc Cu, fcc Ag and tetragonal In.", "Our list of phases has no other structure of this formula, so none was compared."], "values": {"formation_energy_eV_per_atom": -0.031, "energy_above_hull_meV_per_atom": 38, "cohesive_energy_eV_per_atom": 2.78, "band_gap_eV": 0.0, "states_at_fermi_level_per_eV_per_atom": 0.36, "unenhanced_sommerfeld_coefficient_mJ_per_K2_per_mol_of_atoms": 0.84, "density_g_per_cm3": 8.3, "volume_Å3_per_atom": 21.1, "magnetic_order": "none", "dimensions_of_bonding": 3, "is_polar": false, "nearest_neighbours_Å": {"Cu–In": 2.66, "Cu–Ag": 2.72}, "neighbours": {"Cu": "6 In (2 at 2.66 and 4 at 2.70 Å) and 2 Ag at 2.72 Å", "Ag": "1 Cu at 2.72 Å, 2 Ag at 2.86 Å and 7 In at 2.87 to 3.00 Å", "In1": "1 Cu at 2.66 Å, 4 Ag (1 at 2.87, 2 at 2.93 and 1 at 2.96 Å) and 6 In (2 at 3.36, 2 at 3.43 and 2 at 3.46 Å)", "In2": "2 Cu at 2.70 Å, 3 Ag (2 at 2.95 and 1 at 3.00 Å) and 6 In at 3.00 to 3.46 Å"}, "lowest_mixture_of_other_formulas": [{"formula": "CuIn2", "space_group": "Fm-3m", "share_of_atoms": 0.429, "formation_energy_eV_per_atom": -0.078, "structure_is_by_analogy": true}, {"formula": "AgIn2", "space_group": "Fm-3m", "share_of_atoms": 0.343, "formation_energy_eV_per_atom": -0.066, "structure_is_by_analogy": true}, {"formula": "Ag3In", "space_group": "Pmmn", "share_of_atoms": 0.229, "formation_energy_eV_per_atom": -0.054, "structure_is_by_analogy": true}], "energy_above_that_mixture_meV_per_atom": 38}, "structure": {"cell": {"a": 12.695, "b": 4.347, "c": 5.688, "beta": 109.75}, "sites": [["Cu", "2a", 0, 0, 0], ["Ag", "4i", 0.2136, 0, 0.3284], ["In", "4i", 0.1599, 0, 0.7963], ["In", "4i", 0.4472, 0, 0.6997]], "relaxed_in": "r²SCAN", "before_relaxation": {"source": "a calculated one from the Alexandria database", "space_group": "C2/m", "cell": {"a": 12.931, "b": 4.385, "c": 5.818, "beta": 110.37}, "sites": [["Cu", "2a", 0, 0, 0], ["Ag", "4i", 0.2139, 0, 0.3262], ["In", "4i", 0.1581, 0, 0.7929], ["In", "4i", 0.4475, 0, 0.6987]]}}, "notes_on_the_results": {"notes": ["The AgIn₂ in the mixture lies 19 meV per atom below a measured form, which is in space group I4/mcm (COD 1509415).", "The relaxed crystal is itself among the listed phases, one from Alexandria.", "No lower state came from starting with parallel spins."]}, "run_times": {"relaxation_and_ground_state": ["The learned potential PET-MAD, first guess at the structure, which DFT may not use (7 atoms): 12 s on 4 vCPUs (AMD EPYC).", "r²SCAN single point, 4 runs (7 atoms): from 13 s (243 k-points, light settings) to 23 s (243 k-points, spin-polarised, light settings) on 4 vCPUs, summing to 68 s.", "r²SCAN single point (7 atoms, 648 k-points): 9 s on 16 vCPUs (AMD EPYC).", "r²SCAN relaxation, 2 runs (7 atoms): 16 s (315 k-points, 9 steps) and 24 s (648 k-points, 7 steps) on 16 vCPUs (AMD EPYC).", "r²SCAN single point with band energies (7 atoms, 315 k-points, bands at 433 k-points): 13 s on 16 vCPUs (AMD EPYC).", "Together these used 22 vCPU-minutes."]}}